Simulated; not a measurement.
{"formula": "Ti2Fe3Pt4", "space_group": "C2/m", "property": "Bader charges", "method": {"name": "r²SCAN, with Bader's analysis of the density", "program": "our DFT code", "known_error": "In our tests on over 100 crystals, our DFT code's and VASP's mean charges of an element differed by 0.01 e in the median, and by about 0.3 e at most, in perchlorates, where our DFT code's match a calculation with all the electrons."}, "notes": ["Sites are numbered by element in the order of the structure's list, and are given only where an element's atoms differ by 0.05 e or more.", "A Bader charge is not an oxidation state: in a salt it's usually smaller, and in an alloy it also counts how the atoms share the space.", "Our own script averages the atoms' charges, and gives any maximum of the density on a bond between two like atoms of a non-metal or metalloid to those atoms.", "Electrons between the atoms, as in an electride, count as an atom's unless the density has a maximum there.", "The values leave out spin–orbit coupling.", "The remaining notes are on the crystal's structure and ground state.", "r²SCAN puts the magnetic metals Cr, Fe and Co too low in energy beside many of their compounds, so one that has been made can seem unstable, most of all where that element is among its competing phases.", "r²SCAN can give a metal moments that are too large, or that the real one lacks, and can choose the wrong order."], "values": {"mean_charges_e": {"Ti": 1.53, "Fe": 0.42, "Pt": -1.08}, "charges_of_unlike_sites_e": {"Fe1": 0.46, "Fe2": 0.39, "Pt1": -1.12, "Pt2": -1.04}, "mean_basin_volumes_Å3": {"Ti": 9.1, "Fe": 11.5, "Pt": 19.0}}, "structure": {"cell": {"a": 8.61, "b": 3.825, "c": 8.166, "beta": 106.58}, "sites": [["Ti", "4i", 0.3363, 0, 0.7823], ["Fe", "2a", 0, 0, 0], ["Fe", "4i", 0.3355, 0, 0.4494], ["Pt", "4i", 0.0053, 0, 0.3346], ["Pt", "4i", 0.3314, 0, 0.1133]], "relaxed_in": "r²SCAN", "starting_structure": "a calculated one from the Alexandria database"}, "ground_state": {"method": "r²SCAN", "program": "our DFT code", "energy_above_hull_meV_per_atom": 76, "magnetic_order": "ferromagnetic"}, "run_times": {"this_property": ["Our DFT code, r²SCAN single point with Bader charges (9 atoms, 675 k-points, spin-polarised): 50 s on 16 vCPUs (Intel Xeon)."]}}